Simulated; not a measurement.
{"formula": "ScNbO4", "space_group": "Pnc2", "property": "point defect", "of": {"defect": "Sc on Nb's site"}, "method": {"name": "r²SCAN supercell at one k-point, searched from several starting structures in PBEsol, relaxed in VASP, given its energies by single points in our DFT code, corrected for its size, and set against HSE06's band edges", "program": "VASP 6.6.1 for the supercells' structures, with our DFT code for their energies, our DFT code for the band edges and the permittivity, and pydefect 0.10.1 for the correction", "known_error": "This sort of defect wasn't checked systematically, but donors' levels deeper than 0.1 eV were 0.4 eV from measured ones on average, and anion vacancies' 0.6 eV; formation energies were 0.5 eV off for Schottky and Frenkel pairs, nearly all in halides, and a like calculation of neutral oxygen vacancies was 0.8 eV off. All those tests but the oxygen vacancies' had VASP's energies for the supercells, and not our DFT code's. The cells weren't relaxed again in our DFT code, which would usually change the energies only slightly. A capture's relaxation and emission peak are more sensitive to that."}, "notes": ["Charges from +2 to −2 were calculated, in a supercell of 96 atoms whose images lie 11.2 Å apart. There, at one mean-value k-point, away from Γ, VASP relaxed 19 defect structures with PBEsol, and then, with r²SCAN, the best at each charge that the defect held. A relaxation stops, often at its first step in the second functional, once it is predicted to gain under 4 meV more in the first or 8 meV in the second, and that gain is counted. One that runs out of steps may have up to 50 meV left. The size correction (after Kumagai and Oba) uses a static permittivity of 18 to 29 by axis.", "Where Sc has a partly filled d or f shell, its levels are less sure, since r²SCAN misplaces such a shell.", "Only the nearest neighbours are listed, so longer bonds may be left out. In such a compound of Nb, HSE06's gap may be too wide as well as too narrow, and the levels' depths err with it. The edges' error also passes into the formation energies of charged states, and of those with a shallow or localised carrier.", "The remaining notes are on the crystal's structure and ground state.", "In a wide-gap oxide of Ti, V, Nb, Ta, Mo or W, the gap in r²SCAN is typically 0 to 15% below the measured edge of absorption, by our tests."], "values": {"host_band_gap_eV": 4.92, "stable_charges": null, "transition_levels": [{"charges": "+1/-1", "above_valence_band_eV": null, "below_conduction_band_eV": null}, {"charges": "-1/-2", "above_valence_band_eV": null, "below_conduction_band_eV": null}], "formation_energy_with_fermi_level_at_valence_band_top_eV": {"+1": null, "0": null, "-1": 4.55, "-2": 5.89}, "formation_energy_with_fermi_level_in_mid_gap_eV": 0.97, "growth_for_these_energies": {"favours_the_defect": "most", "chemical_potentials_from_elements_at_0_K_eV": {"Sc": -7.99, "Nb": -7.69}, "in_equilibrium_with": ["O₂ gas at 1000 K and 1 bar", "solid Sc₂O₃ from the Materials Project"]}, "opposite_growth": {"chemical_potentials_from_elements_at_0_K_eV": {"Sc": -4.33, "Nb": -1.01}, "in_equilibrium_with": ["solid NbO₂ from the Materials Project"], "adds_to_formation_energy_eV": 3.02}, "unpaired_electrons": {"+1": null, "-1": 1, "-2": 0}, "capture_of_a_carrier": {"charge_before": -1, "captures": "electron", "zero_phonon_line_eV": 3.58, "relaxation_energy_eV": null, "mean_phonon_energy_meV": null, "huang_rhys_factor": null, "classical_barrier_to_nonradiative_capture_eV": null, "emission_peak_if_radiative_eV": null, "emission_width_at_300_K_eV": null}}, "structure": {"cell": {"a": 5.104, "b": 4.813, "c": 5.705}, "sites": [["Sc", "2a", 0, 0, 0], ["Nb", "2b", 0.5, 0, 0.3667], ["O", "4c", 0.189, 0.2115, 0.2853], ["O", "4c", 0.337, 0.7397, 0.5658]], "relaxed_in": "r²SCAN", "starting_structure": "a calculated one from the Alexandria database"}, "ground_state": {"method": "r²SCAN", "program": "our DFT code", "energy_above_hull_meV_per_atom": 14, "magnetic_order": "none"}, "notes_on_the_results": {"notes": ["Aligned by the mean electrostatic potential, HSE06's valence-band top lies 0.71 eV below r²SCAN's, and its conduction-band bottom 0.43 eV above r²SCAN's, whose gap is 3.78 eV with the supercell's settings. Unless it is said below, a deep level stays put while those edges move, so its depth changes by that edge's shift.", "The formation energies and levels are from single points in our DFT code with r²SCAN, at the same k-point, on the structures that VASP relaxed: the perfect cell's and the defect's at charges of +2, +1, 0, −1 and −2. The elements' energies are our DFT code's too, as the chemical potentials are. The structures, the spins, the orbitals that decide which states count and the relaxation that follows a capture are VASP's. So are r²SCAN's own gap and band edges above, and the energy by which the perfect crystal traps a carrier, which therefore compares only roughly with the energies here.", "At a charge of −2, it has 6 O at 2.03 to 2.23 Å, where Nb had 6 O at 1.88 to 2.23 Å. At a charge of −1, with one unpaired electron and 68% of the atoms' spin on one O, it has 6 O at 2.00 to 2.22 Å, where Nb had 6 O at 1.88 to 2.23 Å. At a charge of +1, with one unpaired electron and 79% of the atoms' spin on two O, it has 6 O at 1.95 to 2.27 Å, where Nb had 6 O at 1.88 to 2.23 Å, and lies 0.3 Å off the site, and one O atom has moved 1.3 Å off its site, and two O have formed a bond of 1.46 Å.", "At a charge of −1 the defect can capture an electron from the conduction-band bottom, which frees 3.58 eV. The energy that the atoms then give to phonons is too sensitive to the small forces that were left on the initial structure, so it isn't given, and nor is what follows from it. Any error in HSE06's gap passes into these energies. The electron is taken from its band's edge, though by this method it first traps itself in this crystal, by 0.51 eV, which would lower the zero-phonon line by as much.", "O₂ is taken as no richer than at 1000 K and 1 bar, and all else is at 0 K. With the Fermi level near enough to the conduction-band bottom its energy is below zero, so it would form until it had pushed the Fermi level back.", "With two or more holes, this defect may have a lower structure than the search found, since two O atoms can then bond, and not every pair was tried. So the values that this is likeliest to change aren't given, and the others are for the structures that were found.", "The remaining notes are on the crystal's structure and ground state.", "The crystal lies 14 meV per atom above another structure of this formula, one from the Materials Project in space group P2/c."]}, "run_times": {"this_property": ["Our DFT code, r²SCAN single point (12 atoms, 72 k-points): 8 s on 4 vCPUs (AMD EPYC).", "Our DFT code, HSE06 single point with band energies (12 atoms, 36 k-points, bands at 2 k-points): 35 s on 16 vCPUs (AMD EPYC).", "Our DFT code, r²SCAN single point with band energies (12 atoms, 128 k-points, bands at 4 k-points): 10 s on 4 vCPUs (AMD EPYC).", "Our DFT code, r²SCAN DFPT Γ-point phonons, permittivity and Born charges with their ground state (12 atoms, 72 k-points, further k-points of its own for the field's response): 21 s on 16 vCPUs (AMD EPYC).", "pydefect, finite-size charge corrections, 22 runs: 2 to 4 s each on 4 vCPUs, summing to 59 s.", "Our DFT code, r²SCAN single point, 6 runs (96 atoms, 1 k-point): from 27 s to 1.7 min (charged cell) on 4 vCPUs (Intel Xeon), summing to 6.3 min.", "Its runs, timed or not, include those on the perfect crystal, and any on an element, but not those behind its hull of competing phases."]}}